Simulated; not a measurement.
{"formula": "Pb2O3", "space_group": "Cmcm", "property": "electronic permittivity and Born charges", "method": {"name": "HSE06 perturbation theory, with the ions held, on the structure from r²SCAN+rVV10", "program": "dft", "known_error": "In our tests of HSE06 on 19 crystals without moments, the electronic permittivity was typically 2% from the measured one, and at worst 35% too low."}, "notes": ["The indices and the reflectance, at normal incidence, hold well below the gap and above the vibrations, and the polarisability is by Clausius and Mossotti's relation. A single permittivity is a mean over directions, and the single index and the reflectance follow from the mean electronic permittivity. The principal indices are listed lowest first, and the birefringence is their spread.", "Tensors have x along a and y in the plane of a and b, and a Born tensor is that of the atom at its site's listed position, with a row for each direction of the field. An element's sites are numbered in the structure's order.", "The structure's stability wasn't tested in HSE06.", "The values leave out spin–orbit coupling.", "The remaining notes are on the crystal's structure and ground state.", "The gap in r²SCAN+rVV10 is typically 20 to 30% too narrow, by our tests."], "caution": "Some of these results are doubtful; see the notes after them.", "values": {"electronic_permittivity": 6.12, "refractive_index": 2.47, "principal_refractive_indices": [2.398, 2.459, 2.559], "birefringence": 0.161, "reflectance_below_the_gap": 0.18, "electronic_polarisability_Å3_per_formula_unit": 11.3, "electronic_permittivity_tensor": [[6.55, 0, 0], [0, 6.05, 0], [0, 0, 5.75]], "born_charges_e": [{"site": "Pb1", "mean": 4.54, "tensor": [[5.14, 0, 0], [0, 4.13, -0.75], [0, -0.83, 4.34]]}, {"site": "Pb2", "mean": 3.46, "tensor": [[3.36, 0, 0], [0, 3.65, 0], [0, 0, 3.37]]}, {"site": "O1", "mean": -2.79, "tensor": [[-2.6, 0, 0], [0, -2.73, 0], [0, 0, -3.04]]}, {"site": "O2", "mean": -2.6, "tensor": [[-2.95, 0, 0], [0, -2.53, 0.01], [0, 0.04, -2.33]]}]}, "structure": {"cell": {"a": 3.341, "b": 11.045, "c": 8.15}, "sites": [["Pb", "4a", 0, 0, 0], ["Pb", "4c", 0, 0.2707, 0.25], ["O", "4c", 0, 0.9247, 0.25], ["O", "8f", 0, 0.3729, 0.5358]], "relaxed_in": "r²SCAN+rVV10", "starting_structure": "a calculated one from the Alexandria database"}, "ground_state": {"method": "r²SCAN+rVV10", "program": "dft", "energy_above_hull_meV_per_atom": 16, "magnetic_order": "none"}, "notes_on_the_results": {"notes": ["Where the gap without exact exchange is narrow or closed, as it is here, HSE06's electronic permittivity can be far off. In our test on PbS, as HSE06 relaxed it, it was 24% too low.", "The remaining notes are on the crystal's structure and ground state.", "The crystal lies 16 meV per atom above another structure of this formula, one from the Materials Project in space group P2_1/c."]}, "run_times": {"this_property": ["HSE06 single point (10 atoms, 81 k-points): 14 s on 16 vCPUs (AMD EPYC).", "HSE06 DFPT permittivity and Born charges with their ground state (10 atoms, 81 k-points, further k-points of its own for the field's response): 39 s on 16 vCPUs (AMD EPYC).", "Together these used 14 vCPU-minutes."]}}